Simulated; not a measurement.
{"material": "amorphous B₅₇Mg₃₁Si₁₂ oxide", "nominal_atomic_percent": {"B": 23.7, "Mg": 12.89, "O": 58.42, "Si": 4.99}, "how_its_cells_were_made": "The learned potential PET-MAD-S 1.6 cooled 6 melts of about 101 atoms (starting temperature 2700 to 3700 K) at 74 to 100 K/ps, with its pressure corrected to DFT's, to 45% of their starting temperature, and then to 300 K in a few ps. VASP, in r²SCAN+rVV10 without spin, then relaxed each glass's atoms and volume at 0 K. Springs kept the hot anions from pairing. So fast a quench leaves more disorder than a real glass has, and the composition may really crystallise or unmix.", "cell": "Number 5 of 6. One cell's values scatter about the glass's.", "atoms_in_the_cell": {"B": 24, "Mg": 13, "O": 59, "Si": 5}, "structure": {"method": "A learned potential's quench, last relaxed in r²SCAN+rVV10 by our DFT code.", "cubic_cell_side_angstrom": 10.68, "positions_angstrom": {"B": [[3.93, 4.8, 8.86], [7.89, 5.36, 2.33], [9.43, 10.6, 6.84], [4.1, 6.5, 4.58], [9.05, 7.08, 10.04], [1.45, 5.8, 1.9], [6.86, 9.21, 1.75], [6.5, 1.25, 7.91], [0.71, 7.39, 10.57], [10.32, 0.24, 0.76], [4.48, 10.46, 4.1], [1.75, 5.93, 4.28], [4.88, 7.62, 6.63], [2.77, 0.67, 8.62], [9.79, 2.33, 1.97], [3.42, 0.89, 0.16], [8.5, 3.76, 0.68], [0.86, 9.81, 3.86], [9.34, 2.49, 4.34], [4.44, 8.76, 2.35], [4.15, 7.33, 0.51], [1.85, 0.39, 1.91], [9.12, 8.74, 6.4], [5.84, 0.39, 0.39]], "Mg": [[9.61, 7.83, 2.23], [6.18, 6.71, 9.16], [4.95, 2.17, 2.27], [7.34, 6.36, 6.28], [7.96, 9.73, 9.67], [8.95, 10.42, 3.52], [0.37, 9.67, 9.12], [5.77, 4.14, 7.42], [2.85, 8.81, 5.39], [3.09, 8.48, 8.82], [5.99, 3.22, 10.27], [2.54, 3.75, 6.26], [6.56, 1.79, 4.68]], "O": [[7.86, 7.67, 9.82], [6.24, 2.49, 8.42], [5.93, 3.21, 3.55], [1.0, 0.0, 0.89], [7.06, 0.2, 8.47], [3.7, 8.14, 7.03], [1.64, 0.18, 3.22], [9.64, 3.64, 8.05], [6.26, 1.59, 0.78], [2.09, 10.21, 8.43], [3.77, 4.65, 7.54], [9.71, 1.13, 7.23], [4.28, 6.08, 1.04], [3.77, 1.07, 7.8], [9.73, 0.95, 1.84], [6.41, 4.69, 5.67], [4.5, 7.66, 9.94], [3.05, 0.99, 1.52], [9.95, 2.92, 3.18], [6.01, 1.13, 6.5], [9.66, 3.11, 5.51], [7.5, 5.3, 7.96], [3.99, 2.57, 5.6], [8.83, 7.53, 6.12], [5.79, 8.59, 2.31], [10.03, 7.79, 0.11], [9.61, 9.41, 7.64], [2.2, 4.66, 1.74], [8.82, 6.17, 1.88], [6.66, 9.93, 0.54], [4.56, 0.17, 10.58], [4.4, 3.43, 0.88], [3.9, 9.37, 3.47], [10.51, 9.28, 3.14], [7.97, 3.95, 10.1], [1.34, 7.99, 9.57], [7.05, 5.65, 3.39], [1.26, 6.57, 0.79], [1.02, 6.25, 3.11], [9.53, 5.91, 9.5], [1.61, 4.92, 5.06], [9.66, 3.07, 0.82], [2.93, 4.8, 9.81], [8.07, 9.15, 2.3], [1.2, 2.6, 7.02], [4.47, 5.36, 3.96], [7.68, 4.12, 1.7], [3.62, 8.29, 1.4], [1.14, 9.5, 5.11], [5.37, 0.61, 3.55], [8.41, 1.49, 4.27], [9.7, 10.49, 10.34], [4.01, 10.56, 5.4], [5.26, 4.89, 9.31], [2.64, 1.34, 9.85], [5.02, 7.28, 5.25], [5.98, 7.39, 7.35], [8.96, 9.97, 5.67], [2.79, 6.93, 4.53]], "Si": [[4.35, 1.23, 6.32], [3.46, 4.7, 0.69], [8.7, 4.69, 8.8], [10.32, 2.67, 6.94], [5.96, 4.68, 4.13]]}}, "density": {"method": "The volume that VASP's r²SCAN+rVV10 gave after the learned potential's quench.", "known_error": "It was 4% from the measured density (root mean square) in 45 oxide glasses and dense films.", "g_per_cm3": 2.26}, "thermal_conductivity": {"method": "Calculated by the harmonic theory of Allen and Feldman, in r²SCAN+rVV10 without spin, by our plane-wave PAW DFT code. That relaxed the cell's atoms again at its volume, to 0.003 eV/Å, and found its force constants by perturbation theory, at 500 eV and Γ. They were interpolated to 4×4×4 wavevectors, with the long-ranged forces of the Born charges. A mode's diffusivity sums its couplings to the others by the heat flux, and we gave that sum's delta function a Gaussian's standard deviation of 1.7 meV, which is four spacings of the lower half of the modes. The modes have Bose–Einstein statistics, and the structure is frozen at every temperature. Anharmonicity, the long free paths of sound waves, any electrons' heat and a film's interfaces are left out.", "known_error": "It usually reads low, and it failed its check on films. For about 55 bulk oxide glasses at room temperature, it gave a median 0.8 of the measured value, and 0.65 to 1.1 for eight in ten. About a quarter of those were measured as diffusivities, which we multiplied by our own heat capacities. For 19 oxide and nitride films the median was 0.8 too, but that range was 0.5 to 1.6, and it predicted the changes between one laboratory's films no better than assuming none. In–Zn and In–Ga–Zn oxides read 0.45 to 0.75, and no oxide of Hf or Zr could be checked. Other temperatures are nearly unchecked, and the cold values can be much lower still, as Si₃N₄'s was at 100 K.", "at_300_k_w_per_m_k": 0.793, "along_x_y_and_z_at_300_k_w_per_m_k": [0.669, 0.749, 0.96], "by_temperature_w_per_m_k": {"100 K": 0.424, "150 K": 0.569, "200 K": 0.669, "250 K": 0.74, "300 K": 0.793, "400 K": 0.866, "500 K": 0.915, "600 K": 0.948}}, "dielectric_response": {"method": "Perturbation theory in r²SCAN+rVV10 by our DFT code, on a shifted 2×2×2 mesh, with the ions' part from the harmonic modes at Γ. One soft mode can dominate that part in a cell.", "known_error": "These weren't themselves checked against measurements. In 356 oxide cells both constants were a median 2% above those of a method in VASP, whose static constant erred by about 25% against measured oxides. That one was 1.6 to 1.8 times too high for five of nine films with much La or Zr, and only 0.4 to 0.6 of the four highest measured constants, those of Nb₂O₅, SrTa₂O₆, LaLuO₃ and a bismuth borate.", "electronic_dielectric_constant": 2.34, "static_dielectric_constant": 5.43, "mean_born_charges_e": {"B": 2.1, "Mg": 2.03, "O": -1.57, "Si": 3.18}}, "run_times": ["r²SCAN+rVV10 relaxation, perturbation theory with a field and Allen–Feldman sums in our DFT code (101 atoms): 396 s on 16 vCPUs (AMD EPYC)."]}